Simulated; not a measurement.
{"formula": "IrSi3", "space_group": "P6_3mc", "property": "sound speeds, the Debye temperature, and rough estimates of the thermal conductivity", "method": {"name": "Christoffel's equation for sound, starting from the crystal as relaxed in r²SCAN+rVV10", "program": "dft", "in_general": "The elastic constants, from strained cells in the ground state's own method, give the speeds and the Debye temperature. Cahill's model gives the conductivity of a glass, and Slack's formula a rough one for the crystal, with no scattering calculated and the anharmonicity guessed from Poisson's ratio. In our test on 51 measured crystals, with r²SCAN's elastic constants, Slack's was typically off by a factor of 2.6, either way. The ground state's own program gives the stresses. Our own scripts fit the elastic constants to them, and apply the published formulas."}, "caution": "Some of these results are doubtful; see the notes after them.", "structure": {"cell": {"a": 4.723, "c": 6.352}, "sites": [["Ir", "2b", "1/3", "2/3", 0], ["Si", "6c", 0.1677, 0.8323, 0.3292]], "relaxed_in": "r²SCAN+rVV10", "starting_structure": "a calculated one from the Materials Project"}, "values": {"longitudinal_sound_speed_of_a_polycrystal_in_km/s": null, "shear_sound_speed_of_a_polycrystal_in_km/s": null, "Debye_mean_of_the_sound_speeds_in_km/s": null, "highest_sound_speed_in_any_direction_in_km/s": null, "lowest_sound_speed_in_any_direction_in_km/s": null, "acoustic_impedance_of_a_polycrystal_in_MRayl": null, "Debye_temperature_from_the_elastic_constants_in_K": null, "least_lattice_thermal_conductivity_at_300_K_by_Cahill's_model_in_W/(m_K)": null, "lattice_thermal_conductivity_at_300_K_by_Slack's_formula_in_W/(m_K)": null}, "notes_on_the_results": {"notes": ["Sound, from the elastic constants by the DFT code's r²SCAN+rVV10: there are no speeds to give.", "Stiffness: a strain of about 2% moves atoms by up to 0.27 Å, which gains up to 13 meV per atom, so the crystal is unstable or nearly so, and there are no reliable elastic constants.", "A linear fit to the stresses all the same gives, in GPa, C₁₁ = 79.6, C₁₂ = 380, C₁₃ = 60.2, C₃₃ = 201, C₄₄ = 20.8 (atoms relaxed under strains of about 2%, x along a and y in the plane of a and b). By those the crystal would be mechanically unstable. These numbers may be far off, and don't count as results."]}, "run_times": {"this_calculation": ["r²SCAN+rVV10 relaxation in a fixed cell for the elastic constants, 4 runs (8 atoms, 2,156 k-points): from 20 s (4 steps) to 4.7 min (13 steps) on 16 vCPUs, summing to 9.7 min.", "r²SCAN+rVV10 single point for the elastic constants (8 atoms, 2,156 k-points): 6 s on 16 vCPUs (Intel Xeon).", "Together these used 2.6 vCPU-hours."]}}